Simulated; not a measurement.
{"formula": "La4Rh2Sn", "space_group": "Cc", "property": "relaxed structure and formation energy", "method": {"name": "r²SCAN", "program": "dft", "known_error": "On alloys and other crystals with few anions or none in our tests, it missed measured formation enthalpies by 0.05 eV per atom and volumes by 1.5% on average. Its competing phases and elements may have used any of our builds. Put on one zero, their energies agreed within 0.13 meV per atom in nine of ten, but about one magnetic run in fifty ended in another state."}, "notes": ["The values with spin–orbit coupling rest on a further run, with no atom moved. All the others leave it out.", "The hull is built from a list of measured and predicted phases of these elements, in the same method. Most of those were relaxed by a learned potential and then loosely by DFT, which in a few left the potential's cell as it was.", "In our tests the cohesive energies of 22 transition metals missed by 0.4 eV per atom on average, and a compound carries its elements' errors in proportion.", "The states at the Fermi level are averaged over about 0.1 eV.", "A label such as La1 counts that element's sites, in the structure's order.", "The formation energy is relative to double hcp La, fcc Rh and grey Sn.", "Our list of phases has no other structure of this formula, so none was compared.", "r²SCAN puts grey tin, the reference for Sn, about 0.1 eV per atom too far below white tin, the metal (against the real difference in Mehl et al., arXiv:2010.07168). So a metal's formation energy can be about 0.1 eV too high for each Sn atom, as our fit to measured intermetallics also finds, with a wide scatter. That changes its energy above the hull only where elemental Sn is a competing phase."], "structure": {"cell": {"a": 8.785, "b": 15.785, "c": 7.2, "beta": 127.07}, "sites": [["La", "4a", 0, 0.0208, 0], ["La", "4a", 0.0133, 0.4223, 0.3637], ["La", "4a", 0.0699, 0.2154, 0.6446], ["La", "4a", 0.2563, 0.2169, 0.2972], ["Rh", "4a", 0.3067, 0.093, 0.0197], ["Rh", "4a", 0.4096, 0.336, 0.7038], ["Sn", "4a", 0.1603, 0.3871, 0.9664]], "relaxed_in": "r²SCAN", "before_relaxation": {"source": "a calculated one from the Alexandria database", "space_group": "Cc", "cell": {"a": 8.816, "b": 15.741, "c": 7.199, "beta": 127.17}, "sites": [["La", "4a", 0, 0.0201, 0], ["La", "4a", 0.0167, 0.4227, 0.3579], ["La", "4a", 0.0797, 0.2155, 0.654], ["La", "4a", 0.2608, 0.2165, 0.3007], ["Rh", "4a", 0.3095, 0.0914, 0.0232], ["Rh", "4a", 0.4026, 0.3377, 0.6996], ["Sn", "4a", 0.1673, 0.3866, 0.9694]]}}, "values": {"formation_energy_eV_per_atom": -0.748, "energy_above_hull_meV_per_atom": 64, "cohesive_energy_eV_per_atom": 5.01, "band_gap_eV": 0.0, "states_at_fermi_level_per_eV_per_atom": 0.67, "unenhanced_sommerfeld_coefficient_mJ_per_K2_per_mol_of_atoms": 1.58, "density_g_per_cm3": 7.34, "volume_Å3_per_atom": 28.45, "magnetic_order": "none", "formation_energy_with_spin_orbit_eV_per_atom": -0.747, "band_gap_with_spin_orbit_eV": 0.0, "states_at_fermi_level_with_spin_orbit_per_eV_per_atom": 0.68, "dimensions_of_bonding": 3, "is_polar": true, "nearest_neighbours_Å": {"La–Rh": 2.66, "Rh–Sn": 2.84}, "neighbours": {"La1": "4 Rh at 2.85 to 3.51 Å, 2 Sn at 3.46 and 3.54 Å and 6 La at 3.66 to 3.92 Å", "La2": "3 Rh (1 at 2.66, 1 at 3.11 and 1 at 3.36 Å), 1 Sn at 3.18 Å and 5 La at 3.71 to 3.93 Å [2 more Sn at 3.75 to 3.82 Å]", "La3": "4 Rh (2 at 2.71 to 2.93 and 2 at 3.34 to 3.58 Å, the nearest two 117° apart), 2 Sn at 3.34 and 3.41 Å and 8 La at 3.69 to 3.93 Å", "La4": "3 Rh (1 at 2.82, 1 at 3.01 and 1 at 3.03 Å), 2 Sn at 3.34 and 3.40 Å and 7 La at 3.66 to 3.93 Å", "Rh1": "7 La at 2.66 to 3.58 Å and 1 Sn at 2.84 Å", "Rh2": "7 La at 2.71 to 3.41 Å", "Sn": "1 Rh at 2.84 Å and 7 La at 3.18 to 3.54 Å [2 more La at 3.75 to 3.82 Å]"}, "lowest_mixture_of_other_formulas": [{"formula": "La5RhSn2", "space_group": "Pbam", "share_of_atoms": 0.571, "formation_energy_eV_per_atom": -0.812, "structure_is_from": "Alexandria"}, {"formula": "LaRh", "space_group": "P6_3/mmc", "share_of_atoms": 0.429, "formation_energy_eV_per_atom": -0.812, "structure_is_from": "Alexandria"}], "energy_above_that_mixture_meV_per_atom": 64}, "notes_on_the_results": {"notes": ["DFT reaches this structure both by itself and after a learned potential has taken the relaxation's first steps. No distortion of lower symmetry was looked for, except any that an order of spins or orbitals brings, so the crystal may be unstable against one.", "No lower state came from starting with parallel or opposed spins."]}, "run_times": {"relaxation_and_ground_state": ["The learned potential PET-MAD, first guess at the structure, which DFT may not use (14 atoms): 10 s on 4 vCPUs (AMD EPYC).", "r²SCAN single point, 3 runs (14 atoms): from 42 s (72 k-points, light settings) to 2.7 min (36 k-points, spin-polarised) on 4 vCPUs (Intel Xeon), summing to 5.8 min.", "r²SCAN single point, 12 runs (14 atoms): from 16 s to 44 s (both of those: 72 k-points, spin-polarised, light settings) on 16 vCPUs, summing to 5.7 min.", "r²SCAN relaxation, 2 runs (14 atoms): 16 s (36 k-points, 5 steps) and 33 s (120 k-points, 7 steps) on 16 vCPUs (AMD EPYC).", "r²SCAN single point with band energies (14 atoms, 120 k-points, bands at 180 k-points): 52 s on 16 vCPUs (AMD EPYC).", "r²SCAN single point with density of states (14 atoms, 48 k-points, 384-point k-mesh for the density of states): 22 s on 16 vCPUs (AMD EPYC).", "r²SCAN+SOC single point with density of states (14 atoms, 48 k-points, 384-point k-mesh for the density of states): 96 s on 16 vCPUs (AMD EPYC).", "Together these used 2.9 vCPU-hours."]}}